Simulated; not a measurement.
{"formula": "Na4FeAl3O8", "space_group": "P1", "property": "band gap", "method": {"name": "HSE06, without phonons or spin–orbit coupling", "program": "dft", "known_error": "In our tests on 44 magnetic insulators of 3d metals, HSE06 missed the measured gap, mostly an edge of absorption, by 0.7 eV on average, and was usually too wide."}, "notes": ["The least direct gap is taken within one spin.", "Excitations within a partly filled d shell can absorb light far below this gap.", "Coordinates of k are in the reciprocal axes of the conventional cell.", "The remaining notes are on the crystal's structure and ground state.", "r²SCAN+U can choose the wrong magnetic order, or give one to a crystal that really has none."], "caution": "The crystal's structure or ground state is in some doubt; see the notes after the results.", "values": {"band_gap_eV": 4.87, "gap_type": "between opposite spins", "valence_top_at": "zone-boundary point k = (0.5, 0.5, 0)", "conduction_bottom_at": "zone-boundary point k = (0.5, 0.5, 0)", "least_direct_gap_eV": 5.14, "least_direct_gap_at": "Γ", "sizes_of_the_largest_moments_within_atomic_spheres_μB": {"Fe": 3.82, "O": 0.16}}, "structure": {"cell": {"a": 5.24, "b": 5.463, "c": 7.051, "alpha": 90.03, "beta": 89.93, "gamma": 89.9}, "sites": [["Na", "1a", 0, 0, 0], ["Na", "1a", 0.0024, 0.4913, 0.2608], ["Na", "1a", 0.4939, 0.8528, 0.7612], ["Na", "1a", 0.4982, 0.3593, 0.512], ["Fe", "1a", 0.4816, 0.864, 0.257], ["Al", "1a", 0.4845, 0.3646, 1.0049], ["Al", "1a", 0.9796, 0.9923, 0.5136], ["Al", "1a", 0.9846, 0.4918, 0.7572], ["O", "1a", 0.0554, 0.3024, 0.5598], ["O", "1a", 0.0585, 0.8014, 0.7073], ["O", "1a", 0.1285, 0.8968, 0.3017], ["O", "1a", 0.1555, 0.3978, 0.9593], ["O", "1a", 0.5575, 0.0519, 0.0404], ["O", "1a", 0.5562, 0.5297, 0.2143], ["O", "1a", 0.6474, 0.9696, 0.4767], ["O", "1a", 0.6558, 0.4687, 0.8066]], "relaxed_in": "r²SCAN+U (U = 2.5 eV on Fe)", "starting_structure": "a calculated one from the Materials Project"}, "ground_state": {"method": "r²SCAN+U", "program": "dft", "energy_above_hull_meV_per_atom": 15, "band_gap_eV": 3.69, "magnetic_order": "ferromagnetic", "kind_of_order_is_decided_in_this_method": false}, "notes_on_the_results": {"notes": ["The valence top is in the majority spin, and the conduction bottom in the other.", "The remaining notes are on the crystal's structure and ground state.", "The magnetic order is undecided, since the lowest states are too close to rank with confidence."]}, "run_times": {"this_property": ["HSE06 single point with band energies (16 atoms, 36 k-points, bands at 8 k-points, spin-polarised): 62 s on 16 vCPUs (Intel Xeon)."]}}